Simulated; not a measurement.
{"formula": "Ti2Se", "space_group": "Pnnm", "property": "electric field gradients and quadrupole couplings", "method": {"name": "r²SCAN", "program": "dft", "known_error": "In our tests on 74 crystals, none a known magnet or with a U, 83 quadrupole couplings lay typically 10% from the measured ones, but small ones can be far off, and in four salts with nearly degenerate d orbitals Fe's Mössbauer splittings were mostly 1.6 to 3 times too large."}, "notes": ["The gradients are for atoms at rest. Vzz is the tensor's principal value of largest size. A coupling is the size of eQVzz/h, for the isotope's tabulated quadrupole moment Q (Stone, IAEA, INDC(NDS)-0833, 2021). A site's number counts its element's sites in the structure's order.", "The gradients are those of the magnetic state, whose order, uneven filling of the orbitals or slight distortion can give a site a gradient or an asymmetry that the structure's symmetry forbids. Where it makes a site's atoms differ, the largest is given. An NQR line leaves out the hyperfine field of that order, which would split it."], "caution": "Some of these results are doubtful; see the notes after them.", "values": {"sites": {"Ti1": {"Vzz_1e21_V_per_m2": -3.22, "asymmetry": 0.79, "Vzz_axis": "along c", "isotope": "49Ti", "quadrupole_coupling_size_MHz": 19.2, "highest_NQR_line_MHz": 3.84}, "Ti2": {"Vzz_1e21_V_per_m2": -3.41, "asymmetry": 0.31, "Vzz_axis": "at 71° to its shortest bond (to Se)", "isotope": "49Ti", "quadrupole_coupling_size_MHz": 20.4, "highest_NQR_line_MHz": 4.32}, "Ti3": {"Vzz_1e21_V_per_m2": -3.13, "asymmetry": 0.03, "Vzz_axis": "at 22° to its shortest bond (to Se)", "isotope": "49Ti", "quadrupole_coupling_size_MHz": 18.7, "highest_NQR_line_MHz": 4.0}, "Ti4": {"Vzz_1e21_V_per_m2": -2.98, "asymmetry": 0.08, "Vzz_axis": "at 61° to its shortest bond (to Se)", "isotope": "49Ti", "quadrupole_coupling_size_MHz": 17.8, "highest_NQR_line_MHz": 3.81}, "Ti5": {"Vzz_1e21_V_per_m2": 3.37, "asymmetry": 0.35, "Vzz_axis": "towards a neighbouring Se", "isotope": "49Ti", "quadrupole_coupling_size_MHz": 20.1, "highest_NQR_line_MHz": 4.25}, "Ti6": {"Vzz_1e21_V_per_m2": -1.16, "asymmetry": 0.06, "Vzz_axis": "at 82° to its shortest bond (to Se)", "isotope": "49Ti", "quadrupole_coupling_size_MHz": 6.91, "highest_NQR_line_MHz": 1.48}, "Se1": {"Vzz_1e21_V_per_m2": 4.44, "asymmetry": 0.5}, "Se2": {"Vzz_1e21_V_per_m2": 2.69, "asymmetry": 0.87}, "Se3": {"Vzz_1e21_V_per_m2": -6.0, "asymmetry": 0.4}}}, "structure": {"cell": {"a": 11.722, "b": 14.488, "c": 3.439}, "sites": [["Ti", "4g", 0.0291, 0.1086, 0], ["Ti", "4g", 0.0867, 0.5765, 0], ["Ti", "4g", 0.3129, 0.7055, 0], ["Ti", "4g", 0.3554, 0.4795, 0], ["Ti", "4g", 0.3861, 0.9257, 0], ["Ti", "4g", 0.4069, 0.2382, 0], ["Se", "4g", 0.0662, 0.294, 0], ["Se", "4g", 0.1878, 0.8501, 0], ["Se", "4g", 0.2544, 0.0863, 0]], "relaxed_in": "r²SCAN", "starting_structure": "a measured one from the Crystallography Open Database"}, "ground_state": {"method": "r²SCAN", "program": "dft", "energy_above_hull_meV_per_atom": 0, "magnetic_order": "antiferromagnetic", "kind_of_order_is_decided_in_this_method": false}, "notes_on_the_results": {"notes": ["At Se1, Se2 and Se3, a coarser mesh of k-points may change the gradient by up to a quarter, or by 0.04 × 10²¹ V/m² where it is small.", "Where the asymmetry is near 1, Vzz's sign and axis say little.", "The remaining notes are on the crystal's structure and ground state.", "The magnetic order is undecided, since the lowest states are too close to rank with confidence. Only some starts reach its moments, and DFT often gives such a metal moments that the real one lacks, so this one's may not be real."]}, "run_times": {"this_property": ["r²SCAN single point with electric field gradients, 2 runs (72 atoms, spin-polarised): 26 min (54 k-points) and 1.9 h (96 k-points) on 16 vCPUs (AMD EPYC)."]}}